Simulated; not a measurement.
{"formula": "Y5RuPt2", "space_group": "Pbam", "property": "Mössbauer parameters", "of": {"nucleus": "99Ru"}, "method": {"name": "r²SCAN", "program": "dft", "known_error": "In our tests its isomer shifts missed 11 measured ones by 0.06 mm/s on average, of a range of 1.9."}, "notes": ["The parameters are for atoms at rest. Velocities are for the γ ray of 89.4 keV. The coupling is eQVzz, for the excited level's tabulated quadrupole moment Q of +231 mb (Stone, IAEA, INDC(NDS)-0833, 2021).", "The isomer shift is against Ru metal, from the density at the nucleus by a straight line that is fitted to the measured shifts of 11 sites. Four of those are complex ions, which we calculated in salts of our own choice. We haven't compared this nucleus's calculated couplings with measured ones.", "Spin–orbit coupling is left out, which can move the gradients at and beside Pt. In our tests it moved some heavy elements' by next to nothing, and Bi's in Bi₂Se₃ by over half."], "structure": {"cell": {"a": 7.72, "b": 11.953, "c": 4.232}, "sites": [["Y", "2a", 0, 0, 0], ["Y", "4g", 0.1629, 0.3004, 0], ["Y", "4h", 0.1749, 0.5903, 0.5], ["Ru", "2c", 0, 0.5, 0], ["Pt", "4h", 0.04, 0.8282, 0.5]], "relaxed_in": "r²SCAN", "starting_structure": "a calculated one from the Alexandria database"}, "values": {"sites": {"Ru": {"isomer_shift_mm_per_s": 0.42, "quadrupole_coupling_mm_per_s": -0.89, "Vzz_1e21_V_per_m2": -11.5, "asymmetry": 0.12, "Vzz_axis": "at 78° to its shortest bond (to Y)"}}}, "ground_state": {"method": "r²SCAN", "program": "dft", "energy_above_hull_meV_per_atom": 13, "magnetic_order": "none"}, "notes_on_the_results": {"notes": ["By Löwdin's projections, Ru's d orbitals hold 7.68 electrons, and dxy + dx²−y² − (dxz + dyz)/2 − dz² is +0.02, with z along the axis of Vzz. These counts move charge from anions to cations, so they compare only between sites with like neighbours, and to about 0.03 electron. A positive imbalance makes Vzz more positive, but uneven p orbitals, which aren't counted, often outweigh it."]}, "run_times": {"this_property": ["r²SCAN single point with electric field gradients, 2 runs (16 atoms): 14 s (480 k-points) and 19 s (240 k-points) on 16 vCPUs (AMD EPYC).", "r²SCAN single point (16 atoms, 240 k-points): 28 s on 16 vCPUs (Intel Xeon).", "Together these used 16 vCPU-minutes."]}}